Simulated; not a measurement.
{"material": "amorphous Si₀.₈La₀.₂O₁.₉ on Ge", "family": "amorphous insulators on silicon, germanium and other cubic channels", "design": {"channel": "Ge", "host": "Si", "guest": "La", "share": 0.2, "nitrogen": 0}, "what": "one periodic stack of amorphous Si₀.₈La₀.₂O₁.₉ and Ge(001), with two interfaces", "formula": "La10Ge88O111Si40", "method": "A stack is periodic, with two abrupt interfaces on Ge(001), and has no native oxide, interlayer, hydrogen or fixed charge. The insulator has just enough extra anions to take the electrons of the faces' cut bonds. The insulator was melted and quenched between the faces by the learned potential PET-MAD, with every mass set to 25 u, under restraints that keep the channel whole, its back bonds free of anions, the anions apart and the film unpolarised. Then r²SCAN relaxed it for up to about eight steps at one k-point, with the channel's inner planes held, and lined up the two sides by the potentials at their atoms. The insulator's edges are medians over 6 cells of the glass alone, which PET-MAD quenched and r²SCAN relaxed. They are from PBE0 with 1/ε∞ of exact exchange, in one snapshot of PET-MAD's zero-point and 300 K vibrations. The channel's edges are HSE06's at r²SCAN's lattice, with the valence edge raised as spin–orbit coupling raises r²SCAN's. The code is our DFT code, but for the channel's lattice and spin–orbit shift and the glass's ε∞, which are VASP's.", "check_against_measurements": {"summary": "This method failed its check, against internal photoemission from one group on 12 channels and photoemission from seven groups on silicon. Between channels, a change in the insulator's conduction edge over the channel's valence edge was 0.68 eV off (root mean square), where 0.5 was allowed and predicting no change gives 0.70. A change of insulator was 0.69 eV off for electrons, against 0.64, and 0.87 for holes, against 0.92. Without silica, both were about twice as far off as predicting no change. Against internal photoemission, the conduction edges of insulators other than silica lay 0.5 eV too low on silicon, on average, and 0.5 eV too high on germanium. Barriers for holes were 0.7 eV too high on average, and Al₂O₃'s and HfO₂'s on silicon 0.9 to 2.3 eV too high. Nine of the alloy channels weren't compared, SiGe among them. The channel's gap, which the barrier for electrons subtracts, is unchecked, as are the density, the permittivity and the bonds.", "properties": {}}, "caveats": ["The potential feels no long-range field, and it sets where the ions near the interface end up, and so the interface's dipole. Melting eight pairs again in r²SCAN moved their mean barriers by up to 0.7 eV, and the standard errors leave that out.", "A stack has a gap if r²SCAN gives it over 0.3 eV at its one k-point. The others are averaged in, and the mean is unsound if they are the majority.", "By our own rule, a cell is partly crystallised if its cations' strongest Bragg peak is over half a perfect crystal's. Glassy ones have 0.15 to 0.4 of it, and some lie between.", "The hybrid's gaps of these glasses can miss those of real films by about 2 eV either way. Silica's is 9.9 eV against a measured 8.9 (Afanas'ev and Stesmans, 2000)."], "this_stack": {"electron_barrier_ev": 4.414, "hole_barrier_ev": 3.138, "r2scan_gap_at_one_k_point_ev": 0.134}, "mean_of_all_stacks": {"electron_barrier_ev": 4.146, "hole_barrier_ev": 3.404, "percent_with_a_gap": 70.0}, "partly_crystallised": false, "strongest_bragg_peak_of_the_cations": 0.177, "mean_atom_of_the_channel_faces": {"bonds_to_insulator_anions": 2.0, "bonds_to_insulator_cations": 0.125, "bonds_along_the_face": 0.0, "share_with_under_four_bonds": 0.125}, "largest_force_left_ev_angstrom": 0.235, "quench_ps": 13.8, "structure_from_learned_potential": {"lattice_angstrom": [[11.361, 0.0, 0.0], [0.0, 11.361, 0.0], [0.0, 0.0, 35.659]], "sites_fractional": [["Ge", 0.032, 0.0018, 0.4091], ["Ge", 0.274, 0.2824, 0.3936], ["Ge", 0.0337, 0.5342, 0.395], ["Ge", 0.2483, 0.7427, 0.3868], ["Ge", 0.5254, 0.0136, 0.3939], ["Ge", 0.7384, 0.2309, 0.4093], ["Ge", 0.4768, 0.4925, 0.3907], ["Ge", 0.7057, 0.7559, 0.3967], ["Ge", 0.1186, 0.3788, 0.3559], ["Ge", 0.3733, 0.1202, 0.359], ["Ge", 0.1224, 0.8886, 0.3569], ["Ge", 0.3802, 0.6293, 0.3494], ["Ge", 0.6407, 0.3727, 0.3625], ["Ge", 0.8813, 0.1157, 0.3648], ["Ge", 0.6309, 0.8884, 0.35], ["Ge", 0.8659, 0.6342, 0.3625], ["Ge", 0.9936, 0.2444, 0.321], ["Ge", 0.2518, 0.001, 0.3178], ["Ge", 0.9968, 0.7532, 0.3201], ["Ge", 0.2487, 0.4985, 0.3161], ["Ge", 0.5033, 0.2532, 0.3212], ["Ge", 0.7633, 0.0119, 0.3169], ["Ge", 0.5058, 0.757, 0.3153], ["Ge", 0.7532, 0.5025, 0.3206], ["Ge", 0.125, 0.125, 0.2788], ["Ge", 0.375, 0.375, 0.2788], ["Ge", 0.125, 0.625, 0.2788], ["Ge", 0.375, 0.875, 0.2788], ["Ge", 0.625, 0.125, 0.2788], ["Ge", 0.875, 0.375, 0.2788], ["Ge", 0.625, 0.625, 0.2788], ["Ge", 0.875, 0.875, 0.2788], ["Ge", 0.0, 0.0, 0.2389], ["Ge", 0.25, 0.25, 0.2389], ["Ge", 0.0, 0.5, 0.2389], ["Ge", 0.25, 0.75, 0.2389], ["Ge", 0.5, 0.0, 0.2389], ["Ge", 0.75, 0.25, 0.2389], ["Ge", 0.5, 0.5, 0.2389], ["Ge", 0.75, 0.75, 0.2389], ["Ge", 0.125, 0.375, 0.1991], ["Ge", 0.375, 0.125, 0.1991], ["Ge", 0.125, 0.875, 0.1991], ["Ge", 0.375, 0.625, 0.1991], ["Ge", 0.625, 0.375, 0.1991], ["Ge", 0.875, 0.125, 0.1991], ["Ge", 0.625, 0.875, 0.1991], ["Ge", 0.875, 0.625, 0.1991], ["Ge", 0.0, 0.25, 0.1593], ["Ge", 0.25, 0.0, 0.1593], ["Ge", 0.0, 0.75, 0.1593], ["Ge", 0.25, 0.5, 0.1593], ["Ge", 0.5, 0.25, 0.1593], ["Ge", 0.75, 0.0, 0.1593], ["Ge", 0.5, 0.75, 0.1593], ["Ge", 0.75, 0.5, 0.1593], ["Ge", 0.125, 0.125, 0.1195], ["Ge", 0.375, 0.375, 0.1195], ["Ge", 0.125, 0.625, 0.1195], ["Ge", 0.375, 0.875, 0.1195], ["Ge", 0.625, 0.125, 0.1195], ["Ge", 0.875, 0.375, 0.1195], ["Ge", 0.625, 0.625, 0.1195], ["Ge", 0.875, 0.875, 0.1195], ["Ge", 0.0072, 0.9926, 0.0815], ["Ge", 0.2573, 0.2448, 0.0786], ["Ge", 0.0079, 0.4956, 0.0787], ["Ge", 0.2558, 0.7457, 0.0773], ["Ge", 0.508, 0.9955, 0.0746], ["Ge", 0.7495, 0.248, 0.0792], ["Ge", 0.4983, 0.5053, 0.0783], ["Ge", 0.751, 0.7526, 0.0784], ["Ge", 0.1472, 0.3816, 0.0384], ["Ge", 0.3748, 0.119, 0.0353], ["Ge", 0.1457, 0.8884, 0.0407], ["Ge", 0.3873, 0.6314, 0.0322], ["Ge", 0.6193, 0.3725, 0.0412], ["Ge", 0.888, 0.1243, 0.0437], ["Ge", 0.6565, 0.8877, 0.0312], ["Ge", 0.8858, 0.6288, 0.0423], ["Ge", 0.0341, 0.2289, 0.0077], ["Ge", 0.2404, 0.0254, 0.9862], ["Ge", 0.0016, 0.7711, 0.0056], ["Ge", 0.2817, 0.4809, 0.9908], ["Ge", 0.4833, 0.268, 0.9983], ["Ge", 0.8319, 0.9964, 0.9895], ["Ge", 0.5359, 0.7544, 0.9914], ["Ge", 0.753, 0.5013, 0.0057], ["O", 0.4154, 0.2251, 0.816], ["Si", 0.9458, 0.1854, 0.9321], ["O", 0.845, 0.9701, 0.6602], ["O", 0.1766, 0.2634, 0.7142], ["O", 0.949, 0.3272, 0.8027], ["Si", 0.5474, 0.308, 0.523], ["O", 0.6125, 0.1352, 0.4065], ["O", 0.0431, 0.2403, 0.5832], ["Si", 0.212, 0.4175, 0.5336], ["O", 0.2481, 0.8699, 0.5468], ["O", 0.9314, 0.7184, 0.8572], ["O", 0.4549, 0.9014, 0.9773], ["Si", 0.8869, 0.8094, 0.4537], ["O", 0.5978, 0.7662, 0.7612], ["O", 0.0842, 0.8205, 0.8098], ["O", 0.3106, 0.94, 0.6944], ["Si", 0.6026, 0.6227, 0.7633], ["O", 0.4651, 0.0338, 0.8497], ["Si", 0.37, 0.2079, 0.5677], ["La", 0.5419, 0.1849, 0.7304], ["Si", 0.7871, 0.3873, 0.5148], ["La", 0.7201, 0.4301, 0.6842], ["O", 0.8955, 0.5052, 0.6518], ["Si", 0.0404, 0.6012, 0.5547], ["O", 0.2823, 0.1676, 0.874], ["O", 0.6133, 0.4995, 0.9095], ["O", 0.0216, 0.4793, 0.4404], ["O", 0.5838, 0.216, 0.966], ["Si", 0.4723, 0.7888, 0.4409], ["O", 0.9104, 0.6975, 0.782], ["Si", 0.3523, 0.3349, 0.7965], ["La", 0.0527, 0.941, 0.5339], ["O", 0.0991, 0.0975, 0.9895], ["O", 0.2222, 0.293, 0.7842], ["Si", 0.2603, 0.5683, 0.8284], ["O", 0.4269, 0.1812, 0.6837], ["O", 0.2904, 0.9198, 0.6194], ["O", 0.5613, 0.7083, 0.4122], ["O", 0.0152, 0.5609, 0.9082], ["O", 0.672, 0.9271, 0.7119], ["O", 0.2797, 0.0918, 0.7502], ["Si", 0.772, 0.0065, 0.8143], ["Si", 0.6043, 0.9022, 0.7512], ["O", 0.8344, 0.4485, 0.4763], ["Si", 0.9484, 0.7856, 0.8184], ["O", 0.545, 0.7466, 0.9388], ["La", 0.0413, 0.3499, 0.8651], ["O", 0.1717, 0.9644, 0.8936], ["La", 0.5332, 0.641, 0.8637], ["O", 0.474, 0.9662, 0.7455], ["O", 0.9047, 0.2562, 0.6784], ["O", 0.4582, 0.9019, 0.5682], ["O", 0.7356, 0.5012, 0.537], ["O", 0.0982, 0.9538, 0.6621], ["O", 0.2744, 0.3431, 0.6546], ["O", 0.0033, 0.58, 0.5103], ["O", 0.67, 0.9836, 0.7822], ["O", 0.5602, 0.6234, 0.5709], ["O", 0.101, 0.3467, 0.5183], ["O", 0.8953, 0.6645, 0.4516], ["Si", 0.8457, 0.5589, 0.6111], ["Si", 0.1751, 0.7701, 0.7778], ["Si", 0.481, 0.877, 0.9335], ["O", 0.8459, 0.1204, 0.8022], ["O", 0.4128, 0.2238, 0.6105], ["O", 0.9456, 0.5274, 0.5802], ["O", 0.7815, 0.4495, 0.9573], ["Si", 0.9747, 0.1851, 0.8025], ["O", 0.5682, 0.9669, 0.9116], ["Si", 0.3429, 0.2178, 0.6498], ["O", 0.8745, 0.2536, 0.8995], ["O", 0.8692, 0.4966, 0.8552], ["O", 0.2899, 0.3107, 0.4418], ["Si", 0.2344, 0.9758, 0.657], ["O", 0.5244, 0.4139, 0.6975], ["O", 0.0936, 0.7547, 0.7405], ["O", 0.3365, 0.7798, 0.4251], ["O", 0.473, 0.5831, 0.7477], ["O", 0.6658, 0.6136, 0.9783], ["Si", 0.6356, 0.5078, 0.57], ["O", 0.3653, 0.8532, 0.9081], ["O", 0.755, 0.8344, 0.4358], ["Si", 0.0144, 0.2489, 0.5393], ["O", 0.2978, 0.4723, 0.715], ["La", 0.005, 0.1337, 0.6342], ["O", 0.0234, 0.1306, 0.5155], ["O", 0.8621, 0.0753, 0.946], ["O", 0.2851, 0.4721, 0.4973], ["O", 0.7941, 0.3187, 0.7408], ["O", 0.3529, 0.46, 0.8162], ["O", 0.9737, 0.8571, 0.4192], ["O", 0.2988, 0.3256, 0.5549], ["Si", 0.5779, 0.9602, 0.8656], ["O", 0.1418, 0.5068, 0.8413], ["O", 0.0538, 0.6652, 0.9733], ["O", 0.8843, 0.3115, 0.5353], ["O", 0.5111, 0.2424, 0.8812], ["O", 0.215, 0.5243, 0.9468], ["O", 0.8826, 0.8363, 0.7207], ["O", 0.9389, 0.6014, 0.7164], ["Si", 0.2259, 0.8581, 0.9189], ["Si", 0.7078, 0.5592, 0.9369], ["Si", 0.9021, 0.6036, 0.8829], ["O", 0.6999, 0.0287, 0.8529], ["Si", 0.1152, 0.6222, 0.9354], ["O", 0.4823, 0.193, 0.5394], ["O", 0.1658, 0.7317, 0.911], ["O", 0.9657, 0.2803, 0.966], ["Si", 0.3292, 0.9619, 0.7386], ["O", 0.6325, 0.5776, 0.8052], ["O", 0.8412, 0.0757, 0.7256], ["Si", 0.4335, 0.4624, 0.7279], ["O", 0.7195, 0.481, 0.608], ["O", 0.2959, 0.0866, 0.5651], ["Si", 0.9545, 0.7271, 0.7382], ["O", 0.5048, 0.929, 0.4342], ["O", 0.794, 0.6412, 0.9111], ["O", 0.982, 0.9882, 0.5902], ["O", 0.2374, 0.1196, 0.6482], ["O", 0.7026, 0.5634, 0.7367], ["La", 0.965, 0.8239, 0.6263], ["O", 0.9146, 0.8682, 0.492], ["O", 0.4191, 0.507, 0.4365], ["O", 0.8141, 0.6923, 0.6156], ["O", 0.0408, 0.7362, 0.5653], ["O", 0.4807, 0.75, 0.4829], ["O", 0.5492, 0.3978, 0.5585], ["Si", 0.9398, 0.5442, 0.4722], ["O", 0.5802, 0.8277, 0.8512], ["O", 0.2334, 0.6481, 0.7904], ["O", 0.0501, 0.1487, 0.7644], ["O", 0.1533, 0.6299, 0.4022], ["Si", 0.3274, 0.9478, 0.5754], ["O", 0.3418, 0.6443, 0.8556], ["Si", 0.8132, 0.9528, 0.7028], ["O", 0.6792, 0.2957, 0.5062], ["Si", 0.419, 0.1667, 0.8584], ["La", 0.8281, 0.4768, 0.7878], ["O", 0.052, 0.1649, 0.8386], ["O", 0.2062, 0.8869, 0.9631], ["O", 0.1717, 0.5346, 0.5569], ["La", 0.6688, 0.2835, 0.9149], ["O", 0.687, 0.2137, 0.6902], ["O", 0.2875, 0.0971, 0.943], ["Si", 0.8191, 0.2098, 0.7106], ["Si", 0.1794, 0.195, 0.7538], ["La", 0.4169, 0.7277, 0.542], ["O", 0.2754, 0.8638, 0.7659], ["O", 0.4348, 0.3516, 0.7587], ["O", 0.8609, 0.8958, 0.8157], ["Si", 0.2038, 0.0993, 0.9059], ["O", 0.3834, 0.3745, 0.3724], ["O", 0.9081, 0.8643, 0.9782], ["O", 0.0793, 0.1684, 0.9134], ["O", 0.065, 0.6693, 0.6563], ["O", 0.0895, 0.4519, 0.6848], ["Si", 0.2094, 0.3849, 0.6927], ["Si", 0.0068, 0.5627, 0.6763], ["O", 0.3869, 0.3743, 0.9752], ["O", 0.4746, 0.3484, 0.4861], ["Si", 0.3652, 0.4096, 0.4656]]}, "structure_after_r2scan": {"lattice_angstrom": [[11.361, 0.0, 0.0], [0.0, 11.361, 0.0], [0.0, 0.0, 35.659]], "sites_fractional": [["Ge", 0.0208, 0.9624, 0.421], ["Ge", 0.2689, 0.2777, 0.3958], ["Ge", 0.0245, 0.53, 0.3992], ["Ge", 0.2375, 0.7352, 0.3926], ["Ge", 0.5202, 0.0098, 0.395], ["Ge", 0.7311, 0.2082, 0.3865], ["Ge", 0.4633, 0.4915, 0.3962], ["Ge", 0.6935, 0.7505, 0.3999], ["Ge", 0.1151, 0.3784, 0.3585], ["Ge", 0.3688, 0.1187, 0.36], ["Ge", 0.1164, 0.8852, 0.3595], ["Ge", 0.3727, 0.6284, 0.3523], ["Ge", 0.627, 0.3819, 0.3606], ["Ge", 0.9025, 0.0934, 0.3629], ["Ge", 0.6259, 0.8828, 0.3519], ["Ge", 0.8614, 0.6337, 0.3648], ["Ge", 0.9949, 0.2448, 0.3206], ["Ge", 0.2474, 0.9957, 0.319], ["Ge", 0.9947, 0.7511, 0.3216], ["Ge", 0.2458, 0.4958, 0.3178], ["Ge", 0.4982, 0.2487, 0.321], ["Ge", 0.758, 0.0072, 0.318], ["Ge", 0.5005, 0.7527, 0.3164], ["Ge", 0.7544, 0.5036, 0.3205], ["Ge", 0.125, 0.125, 0.2788], ["Ge", 0.375, 0.375, 0.2788], ["Ge", 0.125, 0.625, 0.2788], ["Ge", 0.375, 0.875, 0.2788], ["Ge", 0.625, 0.125, 0.2788], ["Ge", 0.875, 0.375, 0.2788], ["Ge", 0.625, 0.625, 0.2788], ["Ge", 0.875, 0.875, 0.2788], ["Ge", 0.0, 0.0, 0.2389], ["Ge", 0.25, 0.25, 0.2389], ["Ge", 0.0, 0.5, 0.2389], ["Ge", 0.25, 0.75, 0.2389], ["Ge", 0.5, 0.0, 0.2389], ["Ge", 0.75, 0.25, 0.2389], ["Ge", 0.5, 0.5, 0.2389], ["Ge", 0.75, 0.75, 0.2389], ["Ge", 0.125, 0.375, 0.1991], ["Ge", 0.375, 0.125, 0.1991], ["Ge", 0.125, 0.875, 0.1991], ["Ge", 0.375, 0.625, 0.1991], ["Ge", 0.625, 0.375, 0.1991], ["Ge", 0.875, 0.125, 0.1991], ["Ge", 0.625, 0.875, 0.1991], ["Ge", 0.875, 0.625, 0.1991], ["Ge", 0.0, 0.25, 0.1593], ["Ge", 0.25, 0.0, 0.1593], ["Ge", 0.0, 0.75, 0.1593], ["Ge", 0.25, 0.5, 0.1593], ["Ge", 0.5, 0.25, 0.1593], ["Ge", 0.75, 0.0, 0.1593], ["Ge", 0.5, 0.75, 0.1593], ["Ge", 0.75, 0.5, 0.1593], ["Ge", 0.125, 0.125, 0.1195], ["Ge", 0.375, 0.375, 0.1195], ["Ge", 0.125, 0.625, 0.1195], ["Ge", 0.375, 0.875, 0.1195], ["Ge", 0.625, 0.125, 0.1195], ["Ge", 0.875, 0.375, 0.1195], ["Ge", 0.625, 0.625, 0.1195], ["Ge", 0.875, 0.875, 0.1195], ["Ge", 0.0043, 0.9945, 0.0828], ["Ge", 0.2552, 0.2456, 0.0791], ["Ge", 0.0043, 0.4971, 0.08], ["Ge", 0.2545, 0.7459, 0.0788], ["Ge", 0.5041, 0.9984, 0.0755], ["Ge", 0.7437, 0.2517, 0.0811], ["Ge", 0.4945, 0.5079, 0.0793], ["Ge", 0.7477, 0.753, 0.0797], ["Ge", 0.1379, 0.3802, 0.0398], ["Ge", 0.3675, 0.1165, 0.0354], ["Ge", 0.1389, 0.8842, 0.043], ["Ge", 0.3782, 0.6301, 0.0332], ["Ge", 0.6126, 0.3725, 0.043], ["Ge", 0.8776, 0.1246, 0.0474], ["Ge", 0.647, 0.8856, 0.0336], ["Ge", 0.8773, 0.6248, 0.0437], ["Ge", 0.0203, 0.2285, 0.0117], ["Ge", 0.2234, 0.018, 0.9909], ["Ge", 0.994, 0.7676, 0.0098], ["Ge", 0.2692, 0.48, 0.9934], ["Ge", 0.4755, 0.2695, 0.0016], ["Ge", 0.8186, 0.9927, 0.996], ["Ge", 0.5197, 0.7581, 0.9959], ["Ge", 0.7399, 0.5029, 0.0078], ["O", 0.3877, 0.229, 0.8222], ["Si", 0.9197, 0.1816, 0.9374], ["O", 0.8122, 0.9526, 0.6608], ["O", 0.1493, 0.2573, 0.7205], ["O", 0.9159, 0.3194, 0.8059], ["Si", 0.5239, 0.2773, 0.5275], ["O", 0.6234, 0.1224, 0.4084], ["O", 0.0311, 0.2147, 0.5808], ["Si", 0.1816, 0.3937, 0.5325], ["O", 0.2449, 0.8344, 0.5565], ["O", 0.9128, 0.7156, 0.8618], ["O", 0.4347, 0.9002, 0.982], ["Si", 0.8693, 0.7767, 0.457], ["O", 0.5673, 0.7562, 0.7605], ["O", 0.0536, 0.8275, 0.8148], ["O", 0.2617, 0.9353, 0.7015], ["Si", 0.5733, 0.6124, 0.7627], ["O", 0.4291, 0.0318, 0.8551], ["Si", 0.3339, 0.1839, 0.5689], ["La", 0.5011, 0.1739, 0.7302], ["Si", 0.7645, 0.3458, 0.5156], ["La", 0.6781, 0.415, 0.6825], ["O", 0.8588, 0.5053, 0.6584], ["Si", 0.0114, 0.5725, 0.5574], ["O", 0.2493, 0.168, 0.8787], ["O", 0.5873, 0.5062, 0.9139], ["O", 0.0026, 0.4634, 0.4429], ["O", 0.5772, 0.2208, 0.9693], ["Si", 0.4636, 0.7885, 0.4436], ["O", 0.8815, 0.701, 0.7869], ["Si", 0.3204, 0.3317, 0.8004], ["La", 0.0498, 0.9099, 0.5362], ["O", 0.0856, 0.0951, 0.9967], ["O", 0.1886, 0.2856, 0.7914], ["Si", 0.2338, 0.5648, 0.8337], ["O", 0.3832, 0.1712, 0.6848], ["O", 0.2695, 0.9091, 0.6278], ["O", 0.5466, 0.7047, 0.4144], ["O", 0.9896, 0.5573, 0.9137], ["O", 0.6425, 0.9275, 0.7145], ["O", 0.2538, 0.0875, 0.7576], ["Si", 0.7368, 0.0008, 0.8173], ["Si", 0.5736, 0.8939, 0.7526], ["O", 0.8116, 0.4086, 0.4771], ["Si", 0.9194, 0.7871, 0.8232], ["O", 0.5281, 0.7477, 0.9442], ["La", 0.0095, 0.3422, 0.8676], ["O", 0.148, 0.9601, 0.8982], ["La", 0.5121, 0.6361, 0.8629], ["O", 0.4422, 0.9572, 0.748], ["O", 0.869, 0.2429, 0.6742], ["O", 0.4472, 0.9002, 0.5797], ["O", 0.7187, 0.4598, 0.5393], ["O", 0.059, 0.9383, 0.6634], ["O", 0.2305, 0.3336, 0.6575], ["O", 0.9649, 0.5479, 0.5143], ["O", 0.6366, 0.968, 0.786], ["O", 0.5438, 0.5871, 0.5725], ["O", 0.0734, 0.3219, 0.5152], ["O", 0.8579, 0.6326, 0.4556], ["Si", 0.8198, 0.5405, 0.6142], ["Si", 0.1434, 0.7706, 0.7837], ["Si", 0.4595, 0.875, 0.9376], ["O", 0.8095, 0.1136, 0.8034], ["O", 0.3679, 0.2105, 0.6122], ["O", 0.9241, 0.5007, 0.5864], ["O", 0.7607, 0.453, 0.9596], ["Si", 0.9389, 0.1765, 0.8057], ["O", 0.5423, 0.9676, 0.9156], ["Si", 0.2975, 0.2078, 0.6513], ["O", 0.8458, 0.2496, 0.9059], ["O", 0.8446, 0.4929, 0.8593], ["O", 0.2862, 0.2934, 0.4445], ["Si", 0.1949, 0.9657, 0.6618], ["O", 0.4866, 0.3975, 0.7004], ["O", 0.0644, 0.7575, 0.7458], ["O", 0.3246, 0.7748, 0.4311], ["O", 0.4412, 0.5707, 0.7502], ["O", 0.6499, 0.6171, 0.9831], ["Si", 0.619, 0.4712, 0.572], ["O", 0.3431, 0.8475, 0.9134], ["O", 0.7396, 0.8193, 0.4412], ["Si", 0.9982, 0.2169, 0.537], ["O", 0.2627, 0.4656, 0.7175], ["La", 0.9689, 0.1151, 0.6312], ["O", 0.0161, 0.097, 0.5146], ["O", 0.8427, 0.0694, 0.9528], ["O", 0.2574, 0.4548, 0.4981], ["O", 0.7826, 0.3165, 0.7389], ["O", 0.3245, 0.4598, 0.8183], ["O", 0.9551, 0.8176, 0.4209], ["O", 0.2669, 0.2996, 0.5534], ["Si", 0.5454, 0.9609, 0.8694], ["O", 0.1239, 0.4982, 0.851], ["O", 0.0452, 0.6601, 0.9781], ["O", 0.8621, 0.267, 0.5348], ["O", 0.4761, 0.2374, 0.8885], ["O", 0.1982, 0.5192, 0.95], ["O", 0.8499, 0.8324, 0.7248], ["O", 0.9106, 0.5962, 0.7246], ["Si", 0.2033, 0.8526, 0.9225], ["Si", 0.6854, 0.5643, 0.9402], ["Si", 0.88, 0.6002, 0.8863], ["O", 0.6638, 0.0322, 0.8553], ["Si", 0.0961, 0.6159, 0.9385], ["O", 0.449, 0.1654, 0.5419], ["O", 0.1443, 0.7263, 0.9143], ["O", 0.9432, 0.2762, 0.9714], ["Si", 0.2962, 0.9561, 0.7443], ["O", 0.6095, 0.5709, 0.8048], ["O", 0.8186, 0.0704, 0.7254], ["Si", 0.3977, 0.4512, 0.7303], ["O", 0.6999, 0.454, 0.6112], ["O", 0.2644, 0.059, 0.5691], ["Si", 0.9261, 0.728, 0.7428], ["O", 0.4937, 0.9284, 0.4354], ["O", 0.7729, 0.6435, 0.9146], ["O", 0.962, 0.9622, 0.5889], ["O", 0.1924, 0.1093, 0.6521], ["O", 0.6697, 0.5515, 0.7356], ["La", 0.9311, 0.8045, 0.6266], ["O", 0.9141, 0.8344, 0.4938], ["O", 0.4094, 0.4973, 0.4424], ["O", 0.781, 0.6724, 0.6131], ["O", 0.0151, 0.7082, 0.5677], ["O", 0.4813, 0.7557, 0.4858], ["O", 0.5362, 0.3565, 0.5654], ["Si", 0.9103, 0.5126, 0.4747], ["O", 0.55, 0.8273, 0.8561], ["O", 0.1922, 0.6456, 0.7976], ["O", 0.0215, 0.1386, 0.7695], ["O", 0.1425, 0.6256, 0.4101], ["Si", 0.31, 0.9278, 0.584], ["O", 0.3202, 0.6403, 0.8597], ["Si", 0.7843, 0.9465, 0.7039], ["O", 0.6531, 0.2569, 0.5095], ["Si", 0.3863, 0.1659, 0.8634], ["La", 0.8077, 0.4734, 0.7842], ["O", 0.0075, 0.1545, 0.8436], ["O", 0.1839, 0.8811, 0.9669], ["O", 0.1392, 0.503, 0.5586], ["La", 0.6424, 0.2906, 0.9155], ["O", 0.6553, 0.206, 0.6942], ["O", 0.263, 0.0933, 0.9474], ["Si", 0.794, 0.2036, 0.7096], ["Si", 0.1502, 0.1885, 0.7598], ["La", 0.435, 0.7331, 0.5467], ["O", 0.2498, 0.859, 0.7735], ["O", 0.3972, 0.3411, 0.7615], ["O", 0.8268, 0.893, 0.8239], ["Si", 0.1768, 0.0952, 0.9107], ["O", 0.3799, 0.3713, 0.3776], ["O", 0.8964, 0.8626, 0.9851], ["O", 0.0523, 0.1626, 0.9191], ["O", 0.0298, 0.6644, 0.6641], ["O", 0.0493, 0.4422, 0.6926], ["Si", 0.1722, 0.3764, 0.6965], ["Si", 0.9712, 0.5563, 0.6831], ["O", 0.3781, 0.3763, 0.9798], ["O", 0.4558, 0.3417, 0.4935], ["Si", 0.3503, 0.3963, 0.4696]]}, "definitions": "The barrier for holes is the channel's valence edge less the insulator's, and that for electrons is the insulator's conduction edge less the channel's. By our own rule, the glass's valence edge passes over one filled level for every 20 anions, which in oxides usually puts it 0.2 to 0.7 eV under the highest, and with nitrogen can put it further. Its conduction edge passes over up to as many empty levels that are spread over fewer than ten atoms.", "run_times": ["r²SCAN and HSE06 on the channel's crystal in our DFT code (8 atoms): 44 s on 16 vCPUs (Intel Xeon).", "melt, quench and vibrations of the glass with PET-MAD, 6 runs (116 atoms): 2,178 to 2,872 s each on 4 vCPUs (AMD EPYC).", "r²SCAN relaxation of the glass in our DFT code, 6 runs (116 atoms): 149 to 492 s each on 16 vCPUs (AMD EPYC).", "levels of the glass in our DFT code, once with HSE06 and twice with dielectric-dependent PBE0, 6 runs (116 atoms): 288 to 485 s each on 16 vCPUs (AMD EPYC, Intel Xeon).", "melt and quench of the insulator on the channel with PET-MAD, 10 runs (249 atoms): 640 to 3,905 s each on 16 vCPUs (AMD EPYC, Intel Xeon).", "r²SCAN relaxation of the stack in our DFT code, 10 runs (249 atoms): 284 to 682 s each on 16 vCPUs (AMD EPYC, Intel Xeon)."]}